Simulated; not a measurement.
{"formula": "RbPO3", "space_group": "P2_1/c", "property": "band gap", "method": {"name": "HSE06, without phonons or spin–orbit coupling, but for the values that name the coupling", "program": "dft"}, "notes": ["Coordinates of k are in the reciprocal axes of the conventional cell."], "structure": {"cell": {"a": 6.49, "b": 4.234, "c": 13.142, "beta": 113.26}, "sites": [["Rb", "4e", 0.186, 0.1393, 0.4084], ["P", "4e", 0.3607, 0.507, 0.679], ["O", "4e", 0.1516, 0.1432, 0.1767], ["O", "4e", 0.3647, 0.6596, 0.5779], ["O", "4e", 0.4349, 0.7447, 0.2811]], "relaxed_in": "r²SCAN", "starting_structure": "a measured one from the Crystallography Open Database"}, "values": {"band_gap_eV": 7.14, "gap_type": "direct", "valence_top_at": "Γ", "conduction_bottom_at": "Γ", "least_direct_gap_eV": 7.14, "band_gap_with_spin_orbit_eV": 7.14}, "ground_state": {"method": "r²SCAN", "program": "dft", "energy_above_hull_meV_per_atom": 0, "band_gap_eV": 6.06, "magnetic_order": "none"}, "notes_on_the_results": {"notes": ["The valence bands are as high at a point near k = (0.2, 0, −0.25), to within 0.01 eV.", "Spin–orbit coupling doesn't change the gap in r²SCAN on this structure, and so is taken not to change HSE06's."], "on_the_method": {"known_error": "In our tests on 19 crystals other than halides to which it gave over 6 eV, HSE06 missed the measured gap, mostly an edge of absorption, by 0.65 eV on average, and was usually too narrow."}}, "run_times": {"this_property": ["HSE06 single point with band energies (20 atoms, 18 k-points, bands at 7 k-points): 21 s on 16 vCPUs (AMD EPYC).", "r²SCAN+SOC single point with band energies (20 atoms, 36 k-points, with a search for the band edges over many further k-points): 17 s on 16 vCPUs (AMD EPYC).", "Together these used 10 vCPU-minutes.", "Of these, the runs added for a study of the band edges with spin–orbit coupling (methods run: r²SCAN+SOC) used 4.5 vCPU-minutes.", "A calculation may also rest on runs that weren't added for it."]}}